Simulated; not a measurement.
{"step": "CH3CH(CH3)OH* → CH3CH(CH3)O* + H*", "covered_by": "PF3*, 3 in the cell, or 3.0 a nm²", "face": "Rh(111)", "about": "Part of a network of reactions for the thermal atomic layer deposition of Rh on itself. The slab was cut from the crystal at rev-vdW-DF2's lattice (a = 3.811 Å), and is 6.6 Å thick, with its lowest 50% of atoms held. In rev-vdW-DF2's tests of this slab with Cl, CO and an adatom, a finer k-mesh than the energies' moved an energy of adsorption by up to 0.01 eV (0.6%), a wider cell (where the site was the same) by 0.04 eV (2.1%), and more held layers by 0.06 eV (3.0%), where the percentages are of those energies' mean size. The clean slab has no moment in rev-vdW-DF2, but r²SCAN+rVV10 has a magnetic state that is 3 meV an atom lower, which isn't used.", "method": "Plane-wave PAW DFT in our DFT code. rev-vdW-DF2 made the structures and vibrations, from starts that learned potentials proposed, and r²SCAN+rVV10, optB88-vdW and RPBE are single points on those structures. optB88-vdW is close kin to rev-vdW-DF2, so their agreement shows little. RPBE has no dispersion, so it binds large fragments too weakly, to the slab and to each other. A star marks what is adsorbed. Energies are electronic, with no zero-point energy unless they say so. PET-MAD ran with D3 dispersion. The slab is Rh64, with its lowest 32 atoms held, in a cell of 1.01 nm² by 25 Å, with a dipole correction. Its k-mesh is 2×2 shifted for structures and 3×3 shifted for energies, which are extrapolated from a Gaussian smearing of 0.2 eV. Each energy had a search for lower electronic states. rev-vdW-DF2's also tested for a magnet, and the other methods have spin only where it found one. In a bond or a structure the slab's atoms are marked (s) and the layer's (l), and z is from the slab's highest atom under the layer alone. Atoms count as bonded within 1.22 times the sum of their covalent radii plus 0.1 Å, and hollows of different stacking aren't told apart. Wavenumbers are with the slab held still, so by the reduced mass the stretch of a bond to one of its atoms is too low, by up to about half where that atom is much the lighter. The layer is held still too, so the stretch of a heavy atom's bond to one of its light atoms can be several times too low. The layer's copies are spectators, and whatever the equation names is added to them. Every structure has that same count, which stay whole on the slab but are arranged anew, and its energy is taken against the layer alone, as its own search arranged it, which needn't be the lowest way. What is added can squeeze the spectators into the rest of a small cell, which can cost more than on a wide face at this coverage. Only a metal atom that is added, bare or in a complex, may bond to spectators, and not if one of its ligands is their like. Any other bond to one counts as another species, and so as another step. Whether such a layer would form, or last at a process's temperature, isn't tested here. Each reactant and product is at its lowest found, in a cell of its own with the whole layer.", "the_layer_alone_in_rev-vdW-DF2": {"copies_by_their_bonds": {"P to 1 Rh": 3}}, "search": "The learned potential PET-MAD began 18 scans and 40 guesses with the bonds half made, tried tops in 64 further arrangements of the spectators, and refined the lowest. DFT tried 3 of its lowest paths, and a lower one may exist. Moves between sites, of the spectators too, are taken to be faster than the step.", "known_errors": ["Against 15 barriers of small molecules on Ru, Rh, Ir and NiAl, derived from measurements (three are those of functionals that match molecular beams, one of them RPBE), the mean absolute error was 0.41 eV (46% of the mean size) in rev-vdW-DF2, 0.50 (55%) in r²SCAN+rVV10, 0.35 (39%) in optB88-vdW and 0.16 (18%) in RPBE. On average rev-vdW-DF2 put the 7 from the gas 0.56 eV (77%) too low, the 5 splittings on the surface 0.29 eV (31%) too low and the 3 recombinations 0.28 eV (22%) too high. In rev-vdW-DF2, 29 differences between them of over 0.2 eV (0.87 on average) were 58% off, and 86% had the right sign. So rev-vdW-DF2 missed our pass mark (0.2 eV and 25%, with differences under 50% off and 85% right in sign). RPBE met it. Trends between faces are barely tested. No measured case had a halogen, a precursor or a large ligand, or was on Mo or a silicide.", "That check is of clean faces. Among spectators only two values were checked, water's binding among O on Ru and CO's barrier to burning among O on Rh (with 0.44 of a layer, against the measured 0.5), and the mean absolute error was 0.18 eV (20% of the mean size) in rev-vdW-DF2, 0.33 (37%) in r²SCAN+rVV10, 0.18 (21%) in optB88-vdW and 0.27 (30%) in RPBE. These are too few for a pass.", "A lower arrangement may exist. A fragment that is no step's reactant has seldom had such a start.", "Of 161 random states and tops on covered faces, a search twice as long from another seed found one lower by over 0.1 eV for 29 (18%), by 1.12 eV at most, and only a higher one for 25. It found one for 1 of the 2 that had none.", "In 14 random cases with no spin in the narrower cells, VASP's r²SCAN+rVV10 gave the saddles' heights over their two ends within 0.008 eV of this program's on average (1.0% of their mean size), and 0.04 eV at worst."], "outcome": "The top is a saddle that was converged on DFT's forces, with a negative curvature along its mode. DFT relaxations from its two sides gave the structures before and after it. Those could stop at 0.05 eV/Å, so either may be a shelf and no true minimum.", "top_above_the_reactants_eV": {"covered": {"rev-vdW-DF2": 0.88, "r²SCAN+rVV10": 0.92, "optB88-vdW": 0.93, "RPBE": 1.05, "range": "0.17 eV, 18% of their mean size (0.05 eV without RPBE)"}, "clean": {"rev-vdW-DF2": 0.79, "r²SCAN+rVV10": 0.83, "optB88-vdW": 0.84, "RPBE": 0.97}}, "top_above_the_free_molecule_eV": {"covered": {"rev-vdW-DF2": -0.12, "r²SCAN+rVV10": -0.27, "optB88-vdW": -0.21, "RPBE": 1.13, "range": "1.40 eV, 324% of their mean size (0.15 eV without RPBE)", "signs": "differ, but only by RPBE's"}, "clean": {"rev-vdW-DF2": -0.03, "r²SCAN+rVV10": -0.2, "optB88-vdW": -0.06, "RPBE": 1.02}}, "rise_of_the_top_from_the_clean_face_eV": {"rev-vdW-DF2": -0.08, "r²SCAN+rVV10": -0.07, "optB88-vdW": -0.15, "RPBE": 0.11, "range": "0.26 eV, 254% of their mean size (0.08 eV without RPBE)", "signs": "differ, but only by RPBE's"}, "rates": {"about": "By transition-state theory, at kT/h over the highest in free energy of the top and the two sides, with no tunnelling, diffusion or count of equivalent paths. Where two fragments meet, a constant is per site, and is to be multiplied by both coverages. The adsorbate's atoms vibrate harmonically on a rigid slab, with imaginary modes and those under 50 cm⁻¹ raised to that, which understates the entropy of what is loosely bound. They leave out the layer's own vibrations and the entropy of its arrangements. The products apart have no energy here, so no rise to them is counted.", "°C": [200, 300, 400], "forward": {"rev-vdW-DF2_zero_point_change_to_the_top_eV": -0.24, "rev-vdW-DF2_prefactor_over_the_top_at_300_°C_per_s": "2.9e+12", "log10_rate_constant_per_s": {"rev-vdW-DF2": [5.6, 6.9, 7.8], "r²SCAN+rVV10": [5.2, 6.5, 7.4], "optB88-vdW": [5.1, 6.4, 7.4], "RPBE": [3.8, 5.4, 6.5], "range": [1.8, 1.5, 1.3], "range_without_RPBE": [0.5, 0.5, 0.4]}}, "from_the_gas": {"about": "Of an ideal gas that is trapped at every collision, and then either leaves or takes this step, on 15 sites a nm². It assumes a free way to where the path begins, which may be a ready hole in the layer, so the real chance may be orders of magnitude lower.", "collisions_per_site_and_s_at_10_Pa": [10000.0, 9500.0, 8700.0], "log10_chance_per_collision_if_the_way_in_is_free": {"rev-vdW-DF2": [-1.2, -1.6, -1.8], "r²SCAN+rVV10": [-0.1, -0.4, -0.7], "optB88-vdW": [-0.4, -0.8, -1.1], "RPBE": [-14.4, -12.5, -11.1], "range": [14.3, 12.1, 10.4], "range_without_RPBE": [1.1, 1.2, 1.1]}}}, "in_rev-vdW-DF2": {"apart": {"CH3CH(CH3)OH*": "O to 1 Rh", "H*": "H to 3 Rh"}, "along_the_path": {"before": {"eV_against_the_top_on_the_structures_mesh": -0.86, "parting_O11–H12_Å": 0.98, "bonded": "O to 1 Rh"}, "top": {"eV_against_the_top_on_the_structures_mesh": 0.0, "parting_O11–H12_Å": 1.53, "bonded": "O to 1 Rh; H to 1 Rh"}, "after": {"eV_against_the_top_on_the_structures_mesh": -0.52, "parting_O11–H12_Å": 3.2, "bonded": "O to 1 Rh; H to 3 Rh"}}, "at_the_top": {"bonds_to_the_slab_Å": {"O11–Rh(s)": [2.05], "H12–Rh(s)": [1.77]}, "own_bonds_Å": {"C1–C5": 1.52, "C5–C7": 1.52, "C5–O11": 1.44}, "bader_charge_e": -0.21, "bader_charges_e": {"C1": 0.02, "C5": 0.47, "C7": 0.03, "O11": -0.9}, "work_function_eV": {"the_layer_alone": 5.61, "with_it": 5.25}, "wavenumbers_cm-1": "847i 52 69 85 152 183 214 229 274 388 436 505 553 802 873 890 909 918 1073 1108 1134 1272 1278 1334 1354 1395 1412 1428 1440 2684 2831 2944 2976 3016 3025 3031", "to_the_nearest_spectators_Å": ["H6–F(l) 2.71", "H8–F(l) 2.78", "H3–P(l) 3.34"], "structure_Å": "C1 0.00 0.00 3.13; H2 -0.16 -0.86 3.79; H3 0.53 -0.36 2.22; H4 0.65 0.73 3.63; C5 -1.33 0.63 2.74; H6 -1.94 -0.13 2.19; C7 -2.11 1.15 3.94; H8 -3.05 1.62 3.61; H9 -1.52 1.89 4.49; H10 -2.36 0.32 4.62; O11 -1.09 1.74 1.86; H12 -2.35 2.12 1.08; Rh(s) -0.68 1.41 -0.12; Rh(s) -3.41 1.42 -0.15; F(l) -2.32 -2.69 2.99; F(l) -5.40 0.30 2.94; P(l) 2.09 -3.32 2.14"}}, "doubts": ["The barrier to getting through the layer from the gas has no estimate here, and may be what limits this step."], "run_times": ["a search for a fragment's layers with the learned potential PET-MAD (96 atoms): 1,648 s on 16 vCPUs (AMD EPYC).", "anneals by molecular dynamics, and relaxations with a learned potential, and not DFT (76 atoms): 96 s on one shared H100.", "relaxations with a learned potential, and not DFT (76 atoms): 1 s on one shared H100.", "rev-vdW-DF2 relaxation of a slab in our DFT code, 4 runs (76 atoms): 60 to 144 s each on 16 vCPUs (AMD EPYC).", "rev-vdW-DF2 single point on a slab in our DFT code, with a search for lower electronic states, 4 runs (76 to 88 atoms): 34 to 590 s each on 16 vCPUs (AMD EPYC, Intel Xeon).", "a search for a fragment's poses with the learned potential PET-MAD (76 atoms): 473 s on 16 vCPUs (AMD EPYC).", "a search for a step's saddles with the learned potential PET-MAD, 2 runs (76 to 88 atoms): 911 to 1,550 s each on 16 vCPUs (AMD EPYC, Intel Xeon).", "a search for a fragment's poses among spectators with the learned potential PET-MAD (88 atoms): 319 s on 16 vCPUs (AMD EPYC).", "rev-vdW-DF2 search for a saddle and its ends in our DFT code, with the learned potential PET-MAD choosing the steps (88 atoms): 1,377 s on 16 vCPUs (Intel Xeon).", "r²SCAN+rVV10 single point on a slab in our DFT code, with a search for lower electronic states, 2 runs (76 to 88 atoms): 182 to 227 s each on 16 vCPUs (AMD EPYC).", "optB88-vdW single point on a slab in our DFT code, with a search for lower electronic states, 2 runs (76 to 88 atoms): 70 to 82 s each on 16 vCPUs (AMD EPYC).", "RPBE single point on a slab in our DFT code, with a search for lower electronic states, 2 runs (76 to 88 atoms): 53 to 60 s each on 16 vCPUs (AMD EPYC).", "rev-vdW-DF2 force constants of an adsorbate by finite differences in our DFT code, 2 runs (88 atoms): 577 to 892 s each on 16 vCPUs (AMD EPYC)."]}